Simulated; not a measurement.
{"formula": "Ni5B2P", "space_group": "I4/mcm", "property": "electric field gradients and quadrupole couplings", "method": {"name": "r²SCAN", "program": "our DFT code", "known_error": "In our tests on 74 crystals, 83 quadrupole couplings of various elements lay typically 10% from the measured ones, and within 25% four times in five, though small ones can be far off."}, "notes": ["The gradients are for atoms at rest. Vzz is the tensor's principal value of largest size. A coupling is the size of eQVzz/h, for the isotope's tabulated quadrupole moment Q (Stone, IAEA, INDC(NDS)-0833, 2021). A site's number counts its element's sites in the structure's order."], "caution": "Some of these results are doubtful; see the notes after them.", "structure": {"cell": {"a": 5.361, "c": 10.249}, "sites": [["Ni", "4c", 0, 0, 0], ["Ni", "16l", 0.1728, 0.6728, 0.1405], ["B", "8h", 0.3797, 0.8797, 0], ["P", "4a", 0, 0, 0.25]], "relaxed_in": "r²SCAN", "starting_structure": "a guess, made by putting other elements into another crystal's structure, and relaxing or resizing it with learned potentials"}, "values": {"sites": {"Ni1": {"Vzz_1e21_V_per_m2": 3.59, "asymmetry": 0.0, "isotope": "61Ni", "quadrupole_coupling_size_MHz": 14.1, "highest_NQR_line_MHz": 7.03}, "Ni2": {"Vzz_1e21_V_per_m2": 1.6, "asymmetry": 0.32, "isotope": "61Ni", "quadrupole_coupling_size_MHz": 6.25, "highest_NQR_line_MHz": 3.18}, "B": {"Vzz_1e21_V_per_m2": -0.1, "asymmetry": 0.0, "Vzz_axis": "at right angles to c", "isotope": "11B", "quadrupole_coupling_size_MHz": 0.094, "highest_NQR_line_MHz": 0.047}, "P": {"Vzz_1e21_V_per_m2": 3.49, "asymmetry": 0.0}}}, "ground_state": {"method": "r²SCAN", "program": "our DFT code", "energy_above_hull_meV_per_atom": 32, "magnetic_order": "none"}, "notes_on_the_results": {"notes": ["Among the atoms of B, Vzz lies along 2 different directions.", "By Löwdin's projections, B's p orbital along the axis of Vzz holds 0.97 electrons, and the two across it 0.94 each on average. These counts move charge from anions to cations, so they compare only between sites with like neighbours, and to about 0.03 electron. In our tests an imbalance of under 0.2 electron followed the gradient poorly.", "The gradient at Ni1 and Ni2 is less sure than the known error says. In our repeats of gradients over 0.3 × 10²¹ V/m² that passed our other checks, our DFT code's and VASP's sizes differed by over a quarter at 17 of 48 sites of Ni and 12 of 44 of Ir, against 4% of all others.", "At Ni1, Ni2 and P, a coarser mesh of k-points may change the gradient by up to a quarter, or by 0.04 × 10²¹ V/m² where it is small."]}, "run_times": {"this_property": ["Our DFT code, r²SCAN single point with electric field gradients (16 atoms, 1,600 k-points): 16 s on 16 vCPUs (AMD EPYC).", "Our DFT code, r²SCAN single point with electric field gradients (16 atoms, 600 k-points): 26 s on 4 vCPUs (AMD EPYC).", "Our DFT code, r²SCAN single point (16 atoms, 600 k-points): 35 s on 4 vCPUs (AMD EPYC).", "Together these used 8.3 vCPU-minutes."]}}